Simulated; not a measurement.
{"material": "amorphous SiO₂/largely crystalline HfO₂ with an oxide layer of 75% Pm and 25% Sn", "family": "dipole layers between amorphous silica and largely crystalline hafnia", "design": {"dopant": "Sn", "codopant": "Pm", "share": 75}, "added_cations_1e14_per_cm2": {"Pm": 5.44, "Sn": 1.81}, "method": "Learned potentials made this structure. NEP89 quenched the two films, and PET-MAD relaxed them, and then, with every mass set to 25 u, melted the middle of the stack at 5000 K, held it at 3200 K for 4.5 ps, cooled it to 1400 K in 9 ps and then to 100 K, and relaxed it. r²SCAN in our DFT code at 500 eV (PAW, Γ point, dipole correction) then relaxed it for up to 12 steps, towards 0.12 eV/Å. Atoms tagged 0 stayed where the potentials put them, and those tagged 2 moved as one body. The undoped stacks' and crystalline oxides' values were calculated beforehand in our DFT code, with the same PAW files. A threshold shift is the vacuum step of a blank, which is the same stack with a layer of HfO₂, less this stack's. The learned potential is poor for open 4f shells, so it melted La in place of Pm, and only the DFT relaxation tells the two apart. There Pm is trivalent, with its 4f electrons held in the core, so their levels are left out of the gap.", "check_against_measurements": "This method missed its check: for six elements, differences between mean shifts were 0.32 V off, where 0.25 was allowed and predicting no change gives 0.44. That supports a large change's direction, and not its size. The other quantities are unchecked. No measured shift was compared for Pm. No measured shift was compared for Sn.", "limits": "There is no silicon channel, gate metal or fixed charge, and the layer was put at the interface by hand. The potentials have no explicit long-range electrostatics. PET-MAD's energies favour large dipoles more than r²SCAN's do, so it probably exaggerates differences between layers. The slab's free faces can set its gap. The melt's height is fixed by an assumed volume for each oxide, which the added thickness mostly repeats.", "note": "This is one small glass. Its step scatters from glass to glass by 0.6 to 1.2 V, depending on the layer, so only the mean of many is a prediction. A state's shares are as our DFT code divides it among the atoms, and another division would give other shares.", "caution": "Some of these results are doubtful; see the notes after them.", "zero_of_the_shifts": "The blank only adds HfO₂ to HfO₂, which should shift nothing, yet its vacuum step lies 0.26 ± 0.05 V from that of the stack with no layer, for an unknown cause. So the zero of these shifts is unsure by about that much, and those from the blank were mostly more negative than the measured ones.", "threshold_shift_of_all_cells_V": {"mean": -0.425, "standard_error": 0.08, "cells": 123, "mean_from_the_stack_with_no_layer": -0.168}, "r2SCAN": {"vacuum_step_hafnia_less_silica_eV": -1.66, "slab_gap_eV": 3.993, "highest_filled_state_shares": {"O": 0.95, "Si": 0.02, "Hf": 0.01, "Pm": 0.02, "Sn": 0.0}, "lowest_empty_state_shares": {"O": 0.6, "Si": 0.03, "Hf": 0.1, "Pm": 0.06, "Sn": 0.21}, "threshold_shift_V": -0.726, "largest_force_left_eV_per_angstrom": 0.095, "dopants": {"Pm": {"effective_coordination_number": 5.37, "oxygen_bond_angstrom": 2.366, "share_of_its_oxygens_on_Si": 0.56, "share_of_its_oxygens_on_Hf": 0.59}, "Sn": {"effective_coordination_number": 4.92, "oxygen_bond_angstrom": 2.004, "share_of_its_oxygens_on_Si": 0.3, "share_of_its_oxygens_on_Hf": 0.7}}, "Si_O_Si_bridges": 38, "oxygens_on_one_Si": 20, "O_O_bonds": 0}, "structure_from_the_learned_potentials": {"cell_angstrom": [10.5, 10.5, 30.0], "elements": "O Si Si Si O O O Si O O O Si Si O Si O Si Si Si O Si O O Si O O O Si Si O O O O O Si O O Si O O Si O O O O Si O O Si O O O O Si O Si O O O Si Si O O Si O O O O O O O O Hf O O Hf O O O O Hf O O Hf Hf O Hf O O O Hf O Hf O O O O O Hf O Hf O O O Hf O O Hf O O Hf Hf O O Hf O O O O Hf Hf O O O O Hf O Hf O O Hf O O O Hf O O O Hf O Hf O O Hf O Pm O Pm O O Pm O O Sn O Pm Sn O O O O O O Pm Pm", "tags": "111000111110010001101110010110011100010110000011001010110000011100100001212122111212211222111112212121112212111121222211221111222212112222221121111111111111111111111", "positions_angstrom": [[8.686, 4.656, 12.531], [5.734, 3.299, 11.213], [6.604, 7.122, 9.457], [1.159, 3.825, 6.247], [6.919, 7.622, 6.263], [6.469, 1.469, 6.484], [10.431, 4.124, 10.19], [0.744, 3.807, 11.578], [2.214, 3.104, 11.214], [7.655, 10.44, 11.344], [3.427, 8.69, 11.217], [8.874, 3.632, 6.573], [10.361, 4.846, 8.748], [3.562, 5.772, 15.821], [3.841, 4.795, 6.051], [1.033, 4.197, 7.834], [7.846, 0.888, 7.162], [8.016, 1.055, 10.292], [3.078, 10.031, 10.404], [4.77, 3.497, 5.652], [7.565, 5.6, 11.83], [9.693, 1.043, 10.226], [2.612, 1.676, 13.43], [8.081, 8.376, 7.147], [1.217, 0.791, 8.484], [1.169, 3.904, 18.507], [1.856, 8.238, 7.665], [2.781, 9.147, 16.335], [0.341, 0.059, 9.628], [8.982, 2.022, 6.866], [10.392, 9.069, 9.117], [5.778, 7.833, 10.656], [5.336, 9.23, 12.959], [0.056, 2.641, 12.496], [2.26, 1.358, 7.381], [3.602, 4.779, 7.65], [3.718, 9.927, 8.875], [10.044, 6.508, 17.483], [2.317, 4.683, 5.459], [1.014, 5.15, 12.425], [5.699, 3.579, 17.067], [7.567, 8.204, 8.706], [1.594, 2.268, 6.233], [10.159, 4.002, 5.621], [4.715, 6.122, 5.73], [6.066, 3.047, 6.535], [4.777, 2.605, 12.396], [7.04, 2.392, 10.732], [0.318, 7.854, 8.14], [0.245, 6.421, 8.914], [1.491, 10.221, 10.716], [8.157, 9.908, 6.606], [4.569, 2.608, 16.529], [4.162, 3.597, 8.593], [8.644, 10.243, 17.215], [4.776, 8.132, 11.904], [7.372, 3.883, 6.011], [3.384, 2.216, 8.194], [7.768, 0.681, 8.747], [3.17, 9.232, 7.498], [5.41, 7.195, 6.739], [4.554, 3.754, 10.163], [7.495, 5.964, 10.206], [3.236, 2.117, 11.968], [5.585, 6.609, 8.254], [2.811, 0.039, 6.605], [3.72, 0.854, 11.07], [9.612, 7.793, 7.02], [8.996, 4.578, 7.895], [4.389, 8.449, 6.807], [5.712, 3.369, 8.107], [3.788, 8.748, 15.1], [4.32, 0.029, 24.112], [6.525, 2.863, 18.361], [5.793, 0.03, 22.728], [8.062, 9.022, 18.865], [3.028, 8.787, 24.485], [8.313, 7.028, 22.533], [6.876, 8.835, 20.779], [9.501, 8.516, 20.128], [10.202, 3.627, 16.953], [8.316, 3.529, 22.534], [6.244, 5.321, 20.857], [4.32, 3.53, 24.115], [6.904, 5.282, 23.019], [10.021, 3.733, 14.827], [6.948, 6.114, 17.086], [5.788, 7.031, 22.725], [0.221, 1.779, 24.536], [0.221, 8.781, 24.538], [0.741, 2.086, 14.292], [0.917, 1.793, 20.831], [0.151, 10.408, 20.455], [8.595, 2.414, 16.461], [1.406, 8.681, 20.928], [3.067, 0.03, 22.527], [5.468, 8.778, 24.541], [6.375, 7.17, 15.543], [9.572, 3.529, 24.116], [1.162, 2.394, 16.276], [1.654, 5.284, 23.013], [9.323, 5.179, 20.441], [0.435, 5.757, 16.354], [6.595, 0.018, 18.695], [1.658, 1.782, 23.012], [0.536, 7.033, 22.723], [4.443, 8.85, 20.933], [6.908, 1.78, 23.021], [8.885, 0.384, 19.694], [6.672, 4.27, 15.944], [10.372, 6.769, 20.689], [2.915, 8.928, 19.576], [5.792, 3.531, 22.728], [1.342, 10.27, 18.903], [1.657, 8.782, 23.011], [0.541, 0.031, 22.722], [0.219, 5.281, 24.538], [5.466, 5.281, 24.541], [6.686, 7.391, 18.658], [0.186, 3.686, 20.303], [9.57, 7.03, 24.115], [8.318, 0.024, 22.535], [1.352, 5.312, 20.911], [6.296, 1.826, 20.906], [4.457, 6.788, 12.775], [9.929, 9.495, 15.84], [3.065, 3.532, 22.531], [9.575, 0.028, 24.114], [8.279, 5.282, 24.489], [8.281, 1.782, 24.49], [5.582, 10.489, 20.439], [3.025, 5.286, 24.484], [3.784, 6.892, 19.617], [8.818, 5.365, 17.526], [6.906, 8.78, 23.018], [3.061, 7.039, 22.529], [0.54, 3.532, 22.723], [3.029, 1.783, 24.484], [4.317, 7.032, 24.113], [5.469, 1.78, 24.541], [5.542, 7.176, 20.431], [6.26, 4.597, 12.022], [8.279, 8.779, 24.491], [5.617, 3.554, 20.156], [3.094, 0.225, 16.394], [10.088, 6.009, 13.854], [3.901, 0.224, 19.404], [7.656, 9.284, 13.186], [5.421, 5.007, 17.93], [0.546, 6.757, 18.727], [4.616, 0.617, 14.557], [6.808, 0.856, 14.38], [1.248, 8.826, 15.971], [4.572, 6.955, 14.714], [7.709, 6.959, 12.676], [2.66, 1.795, 18.136], [8.085, 1.493, 18.178], [9.118, 7.833, 17.251], [9.475, 2.842, 18.813], [9.373, 8.264, 14.489], [3.131, 8.291, 17.653], [10.063, 0.557, 14.562], [3.864, 3.435, 19.468], [2.83, 5.622, 17.964], [7.877, 2.865, 14.211]]}, "structure_after_r2SCAN": {"cell_angstrom": [10.5, 10.5, 30.0], "elements": "O Si Si Si O O O Si O O O Si Si O Si O Si Si Si O Si O O Si O O O Si Si O O O O O Si O O Si O O Si O O O O Si O O Si O O O O Si O Si O O O Si Si O O Si O O O O O O O O Hf O O Hf O O O O Hf O O Hf Hf O Hf O O O Hf O Hf O O O O O Hf O Hf O O O Hf O O Hf O O Hf Hf O O Hf O O O O Hf Hf O O O O Hf O Hf O O Hf O O O Hf O O O Hf O Hf O O Hf O Pm O Pm O O Pm O O Sn O Pm Sn O O O O O O Pm Pm", "tags": "111000111110010001101110010110011100010110000011001010110000011100100001212122111212211222111112212121112212111121222211221111222212112222221121111111111111111111111", "positions_angstrom": [[8.668, 4.688, 12.577], [5.774, 3.29, 11.198], [6.615, 7.111, 9.439], [1.159, 3.825, 6.247], [6.919, 7.622, 6.263], [6.469, 1.469, 6.484], [10.432, 4.105, 10.168], [0.792, 3.824, 11.525], [2.263, 3.115, 11.17], [7.748, 10.4, 11.31], [3.434, 8.7, 11.246], [8.874, 3.632, 6.573], [10.361, 4.846, 8.748], [3.71, 5.732, 15.737], [3.841, 4.795, 6.051], [1.033, 4.197, 7.834], [7.846, 0.888, 7.162], [8.053, 1.046, 10.282], [3.086, 10.019, 10.398], [4.77, 3.497, 5.652], [7.548, 5.616, 11.832], [9.722, 1.068, 10.199], [2.693, 1.628, 13.359], [8.081, 8.376, 7.147], [1.217, 0.791, 8.484], [1.496, 3.991, 18.246], [1.856, 8.238, 7.665], [2.996, 9.288, 16.121], [0.351, 0.058, 9.625], [8.982, 2.022, 6.866], [10.392, 9.069, 9.117], [5.768, 7.856, 10.586], [5.447, 9.285, 12.837], [0.099, 2.657, 12.419], [2.26, 1.358, 7.381], [3.602, 4.779, 7.65], [3.718, 9.927, 8.875], [10.321, 6.611, 17.217], [2.317, 4.683, 5.459], [1.06, 5.191, 12.321], [5.916, 3.687, 16.887], [7.567, 8.204, 8.706], [1.594, 2.268, 6.233], [10.159, 4.002, 5.621], [4.715, 6.122, 5.73], [6.066, 3.047, 6.535], [4.824, 2.566, 12.365], [7.079, 2.378, 10.741], [0.318, 7.854, 8.14], [0.245, 6.421, 8.914], [1.501, 10.212, 10.714], [8.157, 9.908, 6.606], [4.732, 2.753, 16.411], [4.162, 3.597, 8.593], [8.904, 10.368, 17.029], [4.825, 8.15, 11.858], [7.372, 3.883, 6.011], [3.384, 2.216, 8.194], [7.768, 0.681, 8.747], [3.17, 9.232, 7.498], [5.41, 7.195, 6.739], [4.574, 3.738, 10.162], [7.493, 5.949, 10.196], [3.284, 2.117, 11.904], [5.585, 6.609, 8.254], [2.811, 0.039, 6.605], [3.754, 0.85, 11.017], [9.612, 7.793, 7.02], [8.996, 4.578, 7.895], [4.389, 8.449, 6.807], [5.712, 3.369, 8.107], [3.914, 8.779, 14.869], [4.791, 0.153, 23.834], [6.764, 2.986, 18.18], [6.264, 0.154, 22.45], [8.394, 9.131, 18.658], [3.499, 8.91, 24.207], [8.784, 7.152, 22.255], [7.244, 8.965, 20.542], [9.892, 8.63, 19.863], [10.46, 3.705, 16.78], [8.787, 3.653, 22.256], [6.581, 5.43, 20.591], [4.791, 3.654, 23.837], [7.375, 5.406, 22.741], [10.225, 3.783, 14.704], [7.2, 6.188, 16.894], [6.258, 7.154, 22.447], [0.692, 1.903, 24.258], [0.692, 8.905, 24.26], [0.845, 2.083, 14.184], [1.299, 1.916, 20.579], [0.521, 10.532, 20.195], [8.816, 2.522, 16.336], [1.807, 8.815, 20.656], [3.538, 0.154, 22.249], [5.939, 8.902, 24.263], [6.508, 7.256, 15.418], [10.043, 3.653, 23.838], [1.307, 2.314, 16.16], [2.125, 5.408, 22.736], [9.724, 5.317, 20.254], [0.625, 5.898, 16.017], [6.906, 0.129, 18.495], [2.128, 1.905, 22.734], [1.007, 7.157, 22.445], [4.79, 8.972, 20.66], [7.378, 1.904, 22.743], [9.234, 0.495, 19.483], [6.904, 4.316, 15.736], [10.78, 6.897, 20.43], [3.273, 9.084, 19.282], [6.263, 3.654, 22.45], [1.697, 10.437, 18.647], [2.128, 8.906, 22.733], [1.012, 0.155, 22.444], [0.69, 5.405, 24.26], [5.937, 5.405, 24.263], [7.014, 7.502, 18.436], [0.554, 3.799, 20.07], [10.041, 7.154, 23.837], [8.789, 0.148, 22.257], [1.777, 5.429, 20.619], [6.637, 1.96, 20.656], [4.549, 6.806, 12.731], [10.069, 9.582, 15.594], [3.536, 3.656, 22.253], [10.046, 0.151, 23.836], [8.75, 5.406, 24.211], [8.752, 1.906, 24.212], [5.891, 10.624, 20.213], [3.496, 5.41, 24.206], [4.151, 7.037, 19.344], [9.09, 5.479, 17.334], [7.377, 8.904, 22.74], [3.532, 7.163, 22.251], [1.011, 3.656, 22.445], [3.5, 1.907, 24.206], [4.788, 7.156, 23.835], [5.94, 1.904, 24.263], [5.889, 7.298, 20.187], [6.262, 4.595, 12.004], [8.75, 8.903, 24.213], [5.852, 3.677, 19.97], [3.516, 0.309, 16.229], [10.139, 6.015, 13.738], [4.236, 0.388, 19.145], [7.718, 9.275, 13.12], [5.668, 5.136, 17.725], [0.87, 6.794, 18.439], [4.77, 0.574, 14.261], [6.94, 0.856, 14.233], [1.445, 9.206, 15.72], [4.682, 6.952, 14.661], [7.668, 7.008, 12.614], [2.987, 1.914, 17.856], [8.349, 1.612, 18.038], [9.419, 7.959, 17.052], [9.75, 2.981, 18.659], [9.514, 8.293, 14.278], [3.273, 8.341, 17.394], [10.008, 0.678, 14.354], [4.118, 3.566, 19.206], [3.114, 5.688, 17.897], [8.104, 2.81, 14.164]]}, "notes_on_the_results": {"known_limit": "Where our DFT code holds a lanthanide's 4f shell in the core, it uses pslibrary's PAW files with an added f projector. That projector was set by agreement with VASP, so a repeat in VASP isn't wholly independent. "}, "run_times": ["melt and quench of 2 cells with the learned potential PET-MAD, 64 runs (165 atoms): 2,199 to 6,314 s each on 4 vCPUs (AMD EPYC, Intel Xeon).", "r²SCAN relaxation in our DFT code, 126 runs (165 atoms): 157 to 1,215 s each on 16 vCPUs (AMD EPYC, Intel Xeon).", "HSE06 single point in our DFT code, 4 runs (165 atoms): 413 to 1,012 s each on 16 vCPUs (AMD EPYC, Intel Xeon)."]}